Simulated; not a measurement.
{"formula": "Na2PaPuTe4", "space_group": "P2/m", "property": "plasma frequency and Fermi velocity", "method": {"name": "r²SCAN+rVV10", "program": "The DFT code and BoltzTraP2 26.3.1", "known_error": "In our tests on 28 metals, its plasma frequencies missed the measured ones by 13% in the median and were mostly too high, most of all in the magnets Fe and FeSn, at 1.7 and 2.6 times the measured."}, "notes": ["BoltzTraP2 interpolated the bands from 612 irreducible k-points. The sums over the Fermi surface are at 300 K, without spin–orbit coupling. The plasma frequency is Drude's, unscreened. All electrons are taken to have one mean free path λ, which isn't calculated. Correlations that make electrons heavier are left out.", "In reality an actinide's 5f bands are much changed by spin–orbit coupling and by correlation, which are left out, so these figures are only a rough guide wherever those bands reach the Fermi level.", "These are the figures of the magnetic order that is given, and can change much with that order.", "The remaining notes are on the crystal's structure and ground state.", "Few compounds of Pa have been made, so a missing competing phase is likelier than usual.", "A partly filled 5f shell has several states in r²SCAN, and a calculation can end in one that is up to 0.1 eV per atom above the lowest, with another gap and another ranking of the magnetic orders. In our tests, r²SCAN's volumes for metals with moments on uranium, plutonium or americium ran from 6% too small to 15% too large.", "DFT can miss strong correlation in the 5f bands of protactinium and plutonium, so the real states at the Fermi level may be quite different.", "r²SCAN+rVV10 can give a metal moments that are too large, or that the real one lacks, and can choose the wrong order."], "caution": "The crystal's structure or ground state is in some doubt; see the notes after the results.", "structure": {"cell": {"a": 7.773, "b": 4.458, "c": 7.883, "beta": 108.87}, "sites": [["Na", "1a", 0, 0, 0], ["Na", "1e", 0.5, 0.5, 0], ["Pa", "1f", 0, 0.5, 0.5], ["Pu", "1g", 0.5, 0, 0.5], ["Te", "2m", 0.2433, 0, 0.7419], ["Te", "2n", 0.2473, 0.5, 0.2575]], "relaxed_in": "r²SCAN+rVV10", "starting_structure": "a calculated one from the Alexandria database"}, "values": {"plasma_frequency_eV": 0.79, "rms_fermi_velocity_1e5_m_per_s": 1.1, "resistivity_times_mean_free_path_1e-16_ohm_m2": 95.4, "lowest_plasma_frequency_eV": 0.6, "highest_plasma_frequency_eV": 0.88, "resistivity_times_mean_free_path_along_best_axis_1e-16_ohm_m2": 78.7, "resistivity_times_mean_free_path_along_worst_axis_1e-16_ohm_m2": 157, "spin_polarisation_of_current_percent": 100}, "ground_state": {"method": "r²SCAN+rVV10", "program": "dft", "energy_above_hull_meV_per_atom": 6, "magnetic_order": "ferromagnetic"}, "notes_on_the_results": {"notes": ["The plasma frequency is 0.88 eV at 7° from the normal to the bc plane, 0.87 along b and 0.60 at 7° from c, with a root mean square of 0.79.", "The resistivity times λ is 78.7 × 10⁻¹⁶ Ω m² along b, 80.8 at 6° from the normal to the bc plane and 157 at 6° from c, with a harmonic mean of 95.4.", "The mean plasma frequency is 0.79 eV for the majority spin and 0.00 eV for the minority spin, which add in squares. In these sums the two spins have 0.64 and 0.00 states per eV and atom. With one relaxation time, the current's spin polarisation is 100%, in favour of the majority spin.", "The remaining notes are on the crystal's structure and ground state.", "The ground state's moments on protactinium and plutonium are the spins alone, without the orbital moments that spin–orbit coupling brings. The real moments on protactinium and plutonium, and their order, may be quite different, and in many such metals they vanish."]}, "run_times": {"this_property": ["r²SCAN+rVV10 single point with band energies, 5 runs (8 atoms, 392 k-points, spin-polarised): from 2.8 min (bands at 612 k-points) to 5.7 min (bands at 320 k-points) on 16 vCPUs, summing to 20 min.", "BoltzTraP2, band interpolation and Boltzmann transport, 3 runs (8 atoms, 9 bands): from 2 s (88 irreducible k-points) to 3 s (612 irreducible k-points) on 4 vCPUs (AMD EPYC), summing to 7 s.", "Together these used 5.2 vCPU-hours."]}}